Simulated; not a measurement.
{"formula": "ZnMnSnO4", "space_group": "P4_122", "property": "orbital make-up of the electronic states", "method": {"name": "r²SCAN+U (U = 1.7 eV on Mn), with Löwdin's projections of the states", "program": "our DFT code", "known_error": "In our tests on eleven compounds of Cr to Ni, VASP's U, which acts on other orbitals than our DFT code's, gave the d states 1 to 9 points more of the valence edge, in one made the lowest empty state another band's, and moved the d states' centre up by up to 0.4 eV and the anion's p down by up to 0.6 in the five where those were compared, while another choice of orbitals often changes a share by 10 to 60% of itself."}, "notes": ["Our DFT code projects the states on free atoms' orbitals, made orthogonal by Löwdin's method, and our own script averages over energy, so counts and shares are approximate.", "A shell's centre is the mean energy of the middle 80% of its filled states, over all its element's atoms, and its marks are the means around their 10% and 90% points. Its count includes its share of the bonds, so a formally empty shell has one too.", "What a shell has below the lowest energy that is counted, as in the 2s bands of N, O and F, is left out, so its count can be short.", "In our tests against measurement (in arXiv:1505.05245 and arXiv:2007.11150), r²SCAN put the d states of Zn and Cd 1.6 to 3.2 eV too high.", "Energies are from the valence-band top, and states are counted down to −12 eV, or −17 for Zn 3d and Sn 5s. A shell may have gaps between its marks, so its centre is a mean and needn't be a level. Weight in a distant band can pull a mark far out, and the centre too.", "The U lowers the filled states of the shell that it acts on and raises the empty ones, so these figures depend on its size.", "The shares of the highest filled and the lowest empty state are means over any states that are degenerate with them. Those within 0.3 eV can differ, since a flatter band nearby can outweigh that state.", "These states are calculated without spin–orbit coupling, which would split Sn 5p.", "The remaining notes are on the crystal's structure and ground state.", "In our tests on oxides of divalent Mn or Ni, the gap in r²SCAN with a U was mostly too narrow, by up to 1.8 eV.", "r²SCAN+U can choose the wrong magnetic order, or give one to a crystal that really has none."], "caution": "Some of these results are doubtful; see the notes after them.", "values": {"filled_shells": {"Zn 3d": {"electrons_per_atom": 9.9, "centre_eV": -5.57, "lower_mark_eV": -6.4, "upper_mark_eV": -3.5}, "Mn 3d": {"electrons_per_atom": 5.2, "centre_eV": -2.33, "lower_mark_eV": -4.9, "upper_mark_eV": -0.1}, "Sn 5s": {"electrons_per_atom": 0.6, "centre_eV": -7.75, "lower_mark_eV": -8.3, "upper_mark_eV": -5.0}, "Sn 5p": {"electrons_per_atom": 0.9, "centre_eV": -5.33, "lower_mark_eV": -6.8, "upper_mark_eV": -3.3}, "O 2p": {"electrons_per_atom": 5.2, "centre_eV": -3.89, "lower_mark_eV": -6.7, "upper_mark_eV": -1.8}}, "shares_within_0.3_eV_of_the_valence_band_top_percent": {"Mn 3d": 51, "O 2p": 43, "Sn 5p": 1, "Zn 3d": 1, "the rest": 4}, "shares_within_0.3_eV_of_the_conduction_band_bottom_percent": {"Sn 5s": 19, "O 2p": 11, "Sn 5p": 1, "the rest": 69}, "shares_of_the_highest_filled_state_percent": {"Mn 3d": 50, "O 2p": 45, "Zn 3d": 1, "the rest": 3}, "shares_of_the_lowest_empty_state_percent": {"Sn 5s": 19, "O 2p": 6, "Mn 3d": 1, "the rest": 74}}, "structure": {"cell": {"a": 6.223, "c": 8.7}, "sites": [["Zn", "4c", 0.2573, 0.2573, 0.375], ["Mn", "4a", 0, 0.2263, 0], ["Sn", "4b", 0.5, 0.2362, 0], ["O", "8d", 0.0098, 0.2628, 0.7494], ["O", "8d", 0.262, 0.4779, 0.9884]], "relaxed_in": "r²SCAN+U (U = 1.7 eV on Mn)", "starting_structure": "a calculated one from the Open Quantum Materials Database"}, "ground_state": {"method": "r²SCAN+U", "program": "our DFT code", "energy_above_hull_meV_per_atom": 11, "magnetic_order": "antiferromagnetic"}, "notes_on_the_results": {"notes": ["The rest of the states lies in shells that aren't named, such as most elements' outer s, or in no orbital, as between the atoms. At the conduction-band bottom it is so large that the named shells are a poor description. Most metals' empty p shells aren't projected on, so their neighbours' counts and shares take in part of that weight.", "The remaining notes are on the crystal's structure and ground state.", "The crystal lies 11 meV per atom above another structure of this formula, one from OQMD in space group P4_122 too but with its atoms arranged differently."]}, "run_times": {"this_property": ["Our DFT code, r²SCAN+U single point with density of states (56 atoms, 4×4×4 k-mesh, 7×7×7 k-mesh for the density of states, spin-polarised): 6.9 min on 16 vCPUs (AMD EPYC)."]}}